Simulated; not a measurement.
{"formula": "ZnF2", "space_group": "P4_2/mnm", "property": "a first look at the phonon spectrum and its stability", "method": {"name": "harmonic phonons in a learned potential, starting from the crystal as relaxed in r²SCAN", "program": "the learned potential PET-OMat", "settings": {"potential": "PET-OMat"}, "run_in": "PET-OMat", "by_quantity": ["standard entropy: PET-OMat, harmonic, on a structure that the potential relaxed and DFT didn't, at 298 K", "heat capacity: PET-OMat, harmonic, at constant volume, on a structure that the potential relaxed and DFT didn't, at 298 K", "highest phonon at Γ without LO–TO splitting: PET-OMat, harmonic, on a structure that the potential relaxed and DFT didn't"], "in_general": "The potential, and not DFT, relaxes the crystal. Force constants come from moving each atom in a supercell. A potential has no electric fields or spins, so the LO–TO splitting is missing. In PET-MAD, 14 of 217 non-magnetic crystals known at room temperature have imaginary modes, and nine in ten of the stable ones' entropies lie within 8% of measured ones (CRC Handbook; Robie and Hemingway, 1995). The potential gives the forces, and no DFT is run. Our own scripts relax the crystal, and find the force constants and frequencies at the calculated wavevectors. phonopy interpolates, and the scripts sum over its modes."}, "notes": ["Dispersion: every mode's frequency in cm⁻¹ along three lines from Γ, in the reciprocal axes of the conventional cell, up to the wave that doubles the primitive cell. A point with * is interpolated."], "values": {"has_no_imaginary_phonon_by_a_learned_potential": true, "lowest_optical_phonon_at_Γ_(negative_if_imaginary)_by_a_learned_potential_in_cm⁻¹": 33, "highest_phonon_at_Γ_without_the_LO_shift_by_a_learned_potential_in_cm⁻¹": 486, "lowest_phonon_among_the_waves_that_double_the_cell_(negative_if_imaginary)_by_a_learned_potential_in_cm⁻¹": 62, "most_imaginary_phonon_(negative_or_0_if_there_is_none)_by_a_learned_potential_in_cm⁻¹": 0, "top_of_the_phonon_spectrum_by_a_learned_potential_in_cm⁻¹": 488, "mean_phonon_frequency_by_a_learned_potential_in_cm⁻¹": 239, "ratio_of_the_lowest_phonon_gap's_upper_edge_to_its_lower_(1_if_there_is_no_gap)_by_a_learned_potential": 1, "zero-point_energy_by_a_learned_potential_in_meV_per_atom": 44.5, "vibrational_entropy_at_298_K_by_a_learned_potential_in_J/(K·mol_of_atoms)": 26.3, "harmonic_heat_capacity_at_298_K_by_a_learned_potential_in_J/(K·mol_of_atoms)": 22.0}, "structure": {"cell": {"a": 4.704, "c": 3.126}, "sites": [["Zn", "2a", 0, 0, 0], ["F", "4f", 0.3032, 0.3032, 0]], "relaxed_in": "r²SCAN", "starting_structure": "a measured one from the Crystallography Open Database"}, "notes_on_the_results": {"notes": ["Harmonic phonons in the learned potential PET-OMat, which learned PBE, from moving each atom in a supercell at least 13 Å across. The potential itself relaxed the crystal, to 12.23 Å³ per atom, and every value here is for that structure, which DFT didn't relax. The potential has no electric fields, so a polar insulator's LO–TO splitting is missing, and the top of its spectrum may be too low.", "Stability: no mode is imaginary at the wavevectors that were calculated, and the interpolation finds none between them, though it can miss a weak instability to a uniform strain.", "At Γ the optical modes are at 33, 114, 160 (×2), 226, 228 (×2), 229 (×2), 282, 314, 341, 357 (×2) and 486 cm⁻¹. The whole spectrum's top is 488 cm⁻¹.", "On the zone's boundary, where a wave doubles the cell, the lowest mode at each point is 62 cm⁻¹ at M, 68 cm⁻¹ at A, 82 cm⁻¹ at X, 97 cm⁻¹ at R and 106 cm⁻¹ at Z. The softest has 82% of its kinetic energy on Zn and 18% on F, and moves the atoms mostly perpendicular to c. Zn moves furthest.", "The spectrum has no gap wider than 6 cm⁻¹.", "The mean frequency is 239 cm⁻¹. By element it is 178 for Zn and 270 for F. At 298 K the root-mean-square displacement along one axis, averaged over all directions, is 0.091 Å for Zn and 0.114 Å for F.", "The zero-point energy is 44.5 meV per atom, and the vibrational free energy, with it, is 6 meV per atom at 298 K, −104 at 600 K and −309 at 1000 K. At 298 K the entropy is 26.3 and the heat capacity at constant volume 22.0 J/(K·mol of atoms), which is 88% of 3R. These leave out anharmonicity, thermal expansion and any part of the electrons or spins.", "Along (ζ, 0, 0), ζ = 0: 0 (×3), 33, 114, 160 (×2), 226, 228 (×2), 229 (×2), 282, 314, 341, 357 (×2), 486; ζ = 1/8*: 13, 34, 39, 46, 113, 163, 177, 215, 224, 228, 229, 237, 285, 308, 339, 356, 379, 487; ζ = 1/4*: 34, 66, 71, 80, 109, 168, 192, 200, 220, 226, 230, 241, 292, 309, 334, 354, 421, 488; ζ = 3/8*: 59, 93, 94, 99, 118, 168, 180, 182, 226, 226, 229, 240, 303, 322, 326, 348, 459, 487; ζ = 1/2: 82 (×2), 104 (×2), 152 (×2), 170 (×2), 227 (×2), 233 (×2), 315 (×2), 336 (×2), 480 (×2).", "Along (ζ, ζ, 0), ζ = 0: as above; ζ = 1/8*: 14, 19, 56, 70, 112, 159, 188, 211, 220, 227, 229, 242, 287, 308, 338, 356, 395, 487; ζ = 1/4*: 34, 49, 94, 105, 125, 157, 159, 195, 226, 230, 230, 255, 298, 325, 329, 356, 448, 481; ζ = 3/8*: 54, 77, 94, 101, 127, 153, 156, 178, 229, 231, 246, 263, 307, 317, 347, 357, 459, 466; ζ = 1/2: 62 (×2), 89 (×2), 155 (×2), 155 (×2), 231 (×2), 266 (×2), 311 (×2), 358 (×2), 451 (×2).", "Along (0, 0, ζ), ζ = 0: as above; ζ = 1/8*: 50 (×2), 57, 94, 139, 159 (×2), 221 (×2), 222, 248 (×2), 315, 342, 354 (×2), 364, 482; ζ = 1/4: 67 (×2), 89, 153 (×2), 154, 192, 202 (×2), 209, 282 (×2), 331, 342 (×2), 345, 442, 469; ζ = 3/8*: 81 (×2), 122, 150 (×2), 181 (×2), 188, 200, 238, 311 (×2), 329 (×2), 346, 347, 445, 452; ζ = 1/2: 106 (×2), 152 (×2), 159 (×2), 167 (×2), 243 (×2), 321 (×2), 327 (×2), 349 (×2), 436 (×2)."]}, "run_times": {"this_calculation": ["The learned potential PET-OMat, relaxation, and finite-displacement phonons in a supercell (192 atoms, 36 displacements): 53 s on 4 vCPUs (AMD EPYC).", "phonopy, phonon spectrum and thermal properties from given force constants (6 atoms): 2 s on 4 vCPUs (AMD EPYC).", "phonopy, phonon dispersion from given force constants (6 atoms): 2 s on 4 vCPUs (AMD EPYC).", "Together these used 3.8 vCPU-minutes."]}}